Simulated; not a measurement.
{"formula": "TiIrSn", "space_group": "F-43m", "property": "magnetic ground state among collinear orders", "method": {"name": "r²SCAN", "program": "dft", "known_error": "On metals with no moment on V to Ni or in an f shell in our tests, it told rightly whether a magnet has a net moment or is an antiferromagnet in 4 of 7, gave moments to 7 of 18 that have no magnetic order, and made weak magnets' moments several times too large. Its competing phases and elements may have used one too. Put on one zero, their energies agreed within 0.13 meV per atom in nine of ten, but about one magnetic run in fifty ended in another state."}, "notes": ["The moments are spins alone, and a site's is that within a sphere whose radius is about 0.4 of its atom's shortest bond.", "The values with spin–orbit coupling rest on a further run, with no atom moved and the spins started along c. All the others leave it out.", "The crystal lies 59 meV per atom above another structure of this formula, one built by analogy with a form of TiRhSn, in space group Cm.", "r²SCAN can give a metal moments that are too large, or that the real one lacks, and can choose the wrong order."], "caution": "Some of these results are doubtful; see the notes after them.", "structure": {"cell": {"a": 6.172}, "sites": [["Ti", "4a", 0, 0, 0], ["Ir", "4c", 0.25, 0.25, 0.25], ["Sn", "4b", 0.5, 0.5, 0.5]], "relaxed_in": "r²SCAN", "starting_structure": "a calculated one from the Materials Project"}, "values": {"magnetic_order": "ferromagnetic", "kind_of_order_is_decided_in_this_method": true, "net_moment_μB_per_formula_unit": 0.96, "magnetisation_T": 0.19, "site_moments_μB": {"Ti": 0.6, "Sn": 0.04}, "spin_polarisation_at_fermi_level_percent": -71, "with_spin_orbit": {"sizes_of_spin_moments_μB": {"Ti": 0.51}, "net_spin_moment_μB_per_formula_unit": 0.81}, "without_it_on_the_same_k_points": {"sizes_of_spin_moments_μB": {"Ti": 0.6}, "net_spin_moment_μB_per_formula_unit": 0.96}, "list_of_orders": [{"order": "parallel spins", "energy_meV_per_magnetic_atom": 0}, {"order": "spins opposed in 1/4 of the Ti–Ti pairs at 4.36 Å (0.4 μB on Ti)", "energy_meV_per_magnetic_atom": 21}, {"order": "no moments", "energy_meV_per_magnetic_atom": 35}]}, "ground_state": {"method": "r²SCAN", "program": "dft", "energy_above_hull_meV_per_atom": 59}, "notes_on_the_results": {"notes": ["By their coarse meshes of k-points, the list's energies can be several meV off.", "The polarisation is averaged over about 0.1 eV, and is negative since it favours the minority spin.", "This is the lowest state found from six collinear starts. The list's distances and energies, per Ti, are from rougher runs with fewer k-points, on the structure relaxed from parallel spins. With the two compared states relaxed and with the full k-points, the best other state, which has no moments, lies 30 meV per Ti higher. An order that turns over less often, as with two layers up and two down, or unevenly, as with one spin in four, lies closer to parallel spins, at +17.5 meV per Ti with the full k-points, but isn't counted as the best other state.", "The majority spin has a gap of 0.93 eV, with the Fermi level within 0.05 eV of its lower edge.", "Spin–orbit coupling takes the ground state's density of states at the Fermi level from 0.86 to 1.04 per eV per atom. So large a change may come from a sharp peak, and is then unreliable."]}}